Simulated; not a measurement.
{"formula": "RhSb3", "space_group": "Im-3", "property": "the elastic constants, and the bulk, shear and Young's moduli", "method": {"name": "small strains, starting from the crystal as relaxed in PBE", "program": "our DFT code", "run_in": "PBE", "as_run": ["Our DFT code strained the relaxed crystal, in PBE."], "in_general": "The cell is strained slightly along each independent direction, its atoms are relaxed, and the elastic constants are read from the stresses, in the ground state's own method and magnetic order. The moduli are Hill's means for a dense polycrystal at 0 K. They say how a perfect crystal gives at first, and nothing of when it yields or breaks. Our DFT code, VASP or ABINIT gives the forces and stresses, and our own scripts fit the constants to them. Outside our DFT code they also relax the atoms, and they correct VASP's stress for its cutoff."}, "notes": ["Our DFT code strained the relaxed crystal, in PBE."], "values": {"bulk_modulus_in_GPa": 88, "shear_modulus_in_GPa": 52, "Young's_modulus_in_GPa": 130}, "structure": {"cell": {"a": 9.374}, "sites": [["Rh", "8c", 0.25, 0.25, 0.25], ["Sb", "24g", 0, 0.1548, 0.3398]], "relaxed_in": "PBE", "starting_structure": "a measured one from the Crystallography Open Database"}, "notes_on_the_results": {"notes": ["Elastic constants in GPa (atoms relaxed under strains of about 2%): C₁₁ = 172, C₁₂ = 46.3, C₄₄ = 45.6.", "A polycrystal, by Hill's mean: bulk modulus 88.4 GPa, shear modulus 51.9 GPa, Young's modulus 130 GPa, Poisson's ratio 0.25."]}, "run_times": {"this_calculation": ["Our DFT code, PBE relaxation in a fixed cell for the elastic constants, 2 runs (16 atoms, 9×9×9 k-mesh): 2.4 min (5 steps) and 5.4 min (6 steps) on 16 vCPUs."]}}